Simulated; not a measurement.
{"formula": "Ca3Si4", "space_group": "P6_3/m", "property": "electric field gradients and quadrupole couplings", "method": {"name": "r²SCAN", "program": "dft", "known_error": "In our tests on 74 crystals, 83 quadrupole couplings of various elements lay typically 10% from the measured ones, and within 25% four times in five, though small ones can be far off."}, "notes": ["The gradients are for atoms at rest. Vzz is the tensor's principal value of largest size. A coupling is the size of eQVzz/h, for the isotope's tabulated quadrupole moment Q (Stone, IAEA, INDC(NDS)-0833, 2021). A site's number counts its element's sites in the structure's order."], "caution": "Some of these results are doubtful; see the notes after them.", "structure": {"cell": {"a": 8.529, "c": 14.89}, "sites": [["Ca", "2a", 0, 0, 0.25], ["Ca", "2b", 0, 0, 0], ["Ca", "2c", "1/3", "2/3", 0.25], ["Ca", "12i", 0.0939, 0.4215, 0.5972], ["Si", "2d", "2/3", "1/3", 0.25], ["Si", "4f", "1/3", "2/3", 0.0579], ["Si", "6h", 0.3824, 0.0562, 0.25], ["Si", "12i", 0.0911, 0.3548, 0.1105]], "relaxed_in": "r²SCAN", "starting_structure": "a calculated one from the Materials Project"}, "values": {"sites": {"Ca1": {"Vzz_1e21_V_per_m2": 1.75, "asymmetry": 0.0, "Vzz_axis": "along c", "isotope": "43Ca", "quadrupole_coupling_size_MHz": 1.73, "highest_NQR_line_MHz": 0.37}, "Ca2": {"Vzz_1e21_V_per_m2": 0.26, "asymmetry": 0.0, "Vzz_axis": "along c", "isotope": "43Ca", "quadrupole_coupling_size_MHz": 0.256, "highest_NQR_line_MHz": 0.055}, "Ca3": {"Vzz_1e21_V_per_m2": -3.02, "asymmetry": 0.0, "Vzz_axis": "along c (towards a neighbouring Si)", "isotope": "43Ca", "quadrupole_coupling_size_MHz": 2.98, "highest_NQR_line_MHz": 0.639}, "Ca4": {"Vzz_1e21_V_per_m2": 0.96, "asymmetry": 0.88, "Vzz_axis": "towards a neighbouring Si", "isotope": "43Ca", "quadrupole_coupling_size_MHz": 0.946, "highest_NQR_line_MHz": 0.186}, "Si1": {"Vzz_1e21_V_per_m2": -5.08, "asymmetry": 0.0}, "Si2": {"Vzz_1e21_V_per_m2": -5.12, "asymmetry": 0.0}, "Si3": {"Vzz_1e21_V_per_m2": -3.68, "asymmetry": 0.32}, "Si4": {"Vzz_1e21_V_per_m2": -4.58, "asymmetry": 0.77}}}, "ground_state": {"method": "r²SCAN", "program": "dft", "energy_above_hull_meV_per_atom": 0, "magnetic_order": "none"}, "notes_on_the_results": {"notes": ["Where the asymmetry is near 1, Vzz's sign and axis say little.", "The remaining notes are on the crystal's structure and ground state.", "Learned potentials relaxed some other structures of this formula and put them higher, and DFT didn't calculate them, so one may still be lower.", "In r²SCAN, a gap as narrow as this crystal's is often half the real one, or less."]}, "run_times": {"this_property": ["r²SCAN single point with electric field gradients (42 atoms, 75 k-points): 10 s on 16 vCPUs (AMD EPYC)."]}}